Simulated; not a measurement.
{"formula": "TiS3", "space_group": "P2_1/m", "property": "relaxed structure and ground state", "method": {"name": "HSEsol", "program": "dft", "in_general": "The crystal is relaxed with density functional theory in a plane-wave PAW code, using HSEsol, a hybrid of PBEsol with a quarter of exact exchange at short range, with spin. DFT starts from a learned potential's guess (PET-MAD or PET-OMat) where that lies near the starting structure, and from the starting structure too where the guess goes far. A few collinear magnetic orders are tried wherever a moment survives, and the relaxation keeps the starting symmetry unless such an order lowers it. All this is at 0 K, for perfectly ordered crystals, without zero-point energy, spin–orbit coupling, a Hubbard U or long-range dispersion forces. Here r²SCAN relaxes each crystal first and searches its magnetic orders. HSEsol then relaxes it again on a coarser k-mesh, and its energy is corrected to the usual mesh by the change that r²SCAN shows between the two. In HSE06, where we tested it, that leaves an error of about 2 meV per atom in an insulator, and up to 20 in a metal. Where both functionals give a crystal no moments and a gap of over 0.15 eV, and r²SCAN shows that the coarser mesh displaces its structure, that is corrected in the same way.", "caveats": ["HSEsol keeps HSE06's screening length, which HSE06's authors chose partly by its agreement with 13 solids' measured band gaps, and this crystal may have been among them."]}, "values": {"volume_Å3_per_atom": 18.3, "density_g_per_cm3": 3.27, "formation_energy_eV_per_atom": -1.159, "band_gap_eV": 0.97, "least_direct_gap_eV": 0.99, "magnetic_order": "none"}, "structure": {"cell": {"a": 4.92, "b": 3.366, "c": 8.913, "beta": 97.38}, "sites": [["Ti", "2e", 0.2152, 0.25, 0.3504], ["S", "2e", 0.0293, 0.25, 0.8161], ["S", "2e", 0.6182, 0.25, 0.8163], ["S", "2e", 0.7386, 0.25, 0.4511]], "relaxed_in": "HSEsol", "starting_structure": "a measured one from the Crystallography Open Database", "before_relaxation": {"space_group": "P2_1/m", "cell": {"a": 4.948, "b": 3.379, "c": 8.748, "beta": 97.62}, "sites": [["Ti", "2e", 0.2128, 0.25, 0.349], ["S", "2e", 0.0386, 0.25, 0.8236], ["S", "2e", 0.6117, 0.25, 0.827], ["S", "2e", 0.7399, 0.25, 0.4486]]}}, "measured": ["Measured at 293 K: a = 4.948 Å, b = 3.379 Å, c = 8.748 Å and β = 97.62° (Lipatov et al., Nanoscale, 2015; COD 1520546). The relaxed volume is 1.0% larger. In the measured cell, the relaxed fractional coordinates put every atom within 0.11 Å of its measured place. One S atom's nearest S in the measured crystal lies at 2.12 Å, and in the relaxed one those two lie 2.02 Å apart. Either the calculation or the measurement may be at fault, since published coordinates are often much less sure than the cell."], "notes_on_the_results": {"notes": ["Relaxed TiS₃: space group P2_1/m, 8 atoms in the primitive cell, 18.30 Å³ per atom, 3.27 g/cm³", "Neighbours: Ti has 8 S (2 at 2.43, 4 at 2.45 and 2 at 2.62 Å). S1 has 1 S at 2.02 Å and 2 Ti at 2.45 Å. S2 has 1 S at 2.02 Å and 2 Ti at 2.45 Å. S3 has 4 Ti (2 at 2.43 and 2 at 2.62 Å). The shortest Ti–Ti distance is 3.37 Å.", "The strongest bonds, judged by their lengths, form layers, and the shortest contact between those is S–S at 3.73 Å.", "Formation energy: −1.159 eV per atom, from ω-Ti (space group P6/mmm, ferrimagnetic in the lowest state that our search found in HSEsol, unlike the real metal; HSEsol puts this form 27 meV per atom lower than hcp Ti) and orthorhombic S₈ (space group Fddd).", "Magnetism: no moments. No lower state with moments came from a search in r²SCAN, or from a start with high spins in HSEsol.", "r²SCAN had relaxed the crystal to 19.28 Å³ per atom.", "Band gap (HSEsol): 0.97 eV, indirect, from Γ to the zone-boundary point k = (0, 0, 0.5). The least direct gap is 0.99 eV, at the zone-boundary point k = (0, 0, 0.5). On this structure r²SCAN's gap is 0.45 eV, and its least direct gap is 0.47 eV. Here k is in the reciprocal axes of the conventional cell."]}, "run_times": {"this_calculation": ["r²SCAN single point, 6 runs (8 atoms): from 7 s (80 k-points, light settings) to 47 s (80 k-points, spin-polarised, light settings) on 4 vCPUs (Intel Xeon), summing to 2.0 min.", "r²SCAN relaxation, 2 runs (8 atoms): 8 s (252 k-points, 2 steps) and 16 s (126 k-points, 8 steps) on 16 vCPUs.", "HSEsol single point, 5 runs (8 atoms): from 28 s (70 k-points) to 86 s (70 k-points, spin-polarised) on 16 vCPUs, summing to 4.7 min.", "PBEsol+U single point (8 atoms, 18 k-points, spin-polarised): 8 s on 4 vCPUs (Intel Xeon).", "HSEsol relaxation (8 atoms, 70 k-points, 7 steps): 4.0 min on 16 vCPUs (Intel Xeon).", "r²SCAN single point with band energies (8 atoms, 168 k-points, bands at 253 k-points): 13 s on 16 vCPUs (Intel Xeon).", "r²SCAN single point with band energies, 2 runs (8 atoms, 168 k-points): 10 s (bands at 21 k-points) and 11 s (bands at 20 k-points) on 4 vCPUs (Intel Xeon).", "HSEsol single point with band energies (8 atoms, 120 k-points, bands at 2 k-points): 37 s on 16 vCPUs (AMD EPYC).", "Together these used 2.8 vCPU-hours."]}}